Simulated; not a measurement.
{"fragment": "CH4", "formula": "CH4", "covered_by": "CH3*, 7 in the cell, or 7.7 a nm²", "face": "CoAl(110)", "about": "Part of a network of reactions for the thermal atomic layer deposition of CoAl on itself. The slab was cut from the crystal at rev-vdW-DF2's lattice (a = 2.839 Å), and is 6.2 Å thick, with its lowest 50% of atoms held and Al and Co outermost. It's the face that NiAl and RhAl have lowest in rev-vdW-DF2, and its surface energy is 5% above that of CoAl's own lowest, (210), at the middle of the film's range of chemical potentials. In rev-vdW-DF2's tests of this slab with Cl, CO and an adatom, a finer k-mesh than the energies' moved an energy of adsorption by up to 0.02 eV (0.8%), a wider cell (where the site was the same) by 0.006 eV (0.3%), and more held layers by 0.04 eV (1.9%), where the percentages are of those energies' mean size. The clean slab has no moment in rev-vdW-DF2, but r²SCAN+rVV10 has a magnetic state that is 41 meV an atom lower, which isn't used.", "method": "Plane-wave PAW DFT in our DFT code. rev-vdW-DF2 made the structures and vibrations, from starts that learned potentials proposed, and r²SCAN+rVV10, optB88-vdW and RPBE are single points on those structures. optB88-vdW is close kin to rev-vdW-DF2, so their agreement shows little. RPBE has no dispersion, so it binds large fragments too weakly, to the slab and to each other. A star marks what is adsorbed. Energies are electronic, with no zero-point energy unless they say so. PET-MAD ran with D3 dispersion. The slab is Al32Co32, with its lowest 32 atoms held, in a cell of 0.91 nm² by 25 Å, with a dipole correction. Its k-mesh is 2×2 shifted for structures and 3×3 shifted for energies, which are extrapolated from a Gaussian smearing of 0.2 eV. Each energy had a search for lower electronic states. rev-vdW-DF2's also tested for a magnet, and the other methods have spin only where it found one. In a bond or a structure the slab's atoms are marked (s) and the layer's (l), and z is from the slab's highest atom under the layer alone. Atoms count as bonded within 1.22 times the sum of their covalent radii plus 0.1 Å, and hollows of different stacking aren't told apart. Wavenumbers are with the slab held still, so by the reduced mass the stretch of a bond to one of its atoms is too low, by up to about half where that atom is much the lighter. The layer is held still too, so the stretch of a heavy atom's bond to one of its light atoms can be several times too low. The layer's copies are spectators, and whatever the equation names is added to them. Every structure has that same count, which stay whole on the slab but are arranged anew, and its energy is taken against the layer alone, as its own search arranged it, which needn't be the lowest way. What is added can squeeze the spectators into the rest of a small cell, which can cost more than on a wide face at this coverage. Only a metal atom that is added, bare or in a complex, may bond to spectators, and not if one of its ligands is their like. Any other bond to one counts as another species, and so as another step. Whether such a layer would form, or last at a process's temperature, isn't tested here.", "the_layer_alone_in_rev-vdW-DF2": {"copies_by_their_bonds": {"C to 1 Al and 1 Co": 4, "C to 1 Co": 2, "C to 1 Al and 2 Co": 1}}, "known_errors": ["Against 9 binding energies of H, O and small molecules on Ru, Rh and Ir, derived from measurements, the mean absolute error was 0.33 eV (29% of the mean size) in rev-vdW-DF2, 0.49 (43%) in r²SCAN+rVV10, 0.33 (29%) in optB88-vdW and 0.29 (25%) in RPBE. In rev-vdW-DF2, all of them were too strong. RPBE's error is mostly that of NH₃ and two alkanes, which it binds too weakly or not at all. In rev-vdW-DF2, 7 differences between them of over 0.2 eV (0.61 on average) were 25% off, and 100% had the right sign. So rev-vdW-DF2 missed our pass mark (0.2 eV and 25%, with differences under 50% off and 85% right in sign). Trends between faces are barely tested. No measured case had a halogen, a precursor or a large ligand, or was on Mo or a compound.", "That check is of clean faces. Among spectators only two values were checked, water's binding among O on Ru and CO's barrier to burning among O on Rh (with 0.44 of a layer, against the measured 0.5), and the mean absolute error was 0.18 eV (20% of the mean size) in rev-vdW-DF2, 0.33 (37%) in r²SCAN+rVV10, 0.18 (21%) in optB88-vdW and 0.27 (30%) in RPBE. These are too few for a pass.", "A lower arrangement may exist. A fragment that is no step's reactant has seldom had such a start.", "Of 161 random states and tops on covered faces, a search twice as long from another seed found one lower by over 0.1 eV for 29 (18%), by 1.12 eV at most, and only a higher one for 25. It found one for 1 of the 2 that had none.", "In 14 random cases with no spin in the narrower cells, VASP's r²SCAN+rVV10 gave the saddles' heights over their two ends within 0.008 eV of this program's on average (1.0% of their mean size), and 0.04 eV at worst."], "search": "The learned potential PET-MAD relaxed 72 starts, and then 32 changes to the lowest. Another learned potential relaxed the lowest again. DFT relaxed 5 of the proposed structures.", "reaction": "CH4(g) → CH4*", "its_energy_eV": {"covered": {"rev-vdW-DF2": -0.14, "r²SCAN+rVV10": -0.15, "optB88-vdW": -0.19, "RPBE": 0.07, "range": "0.26 eV, 189% of their mean size (0.05 eV without RPBE)", "signs": "differ, but only by RPBE's"}, "clean": {"rev-vdW-DF2": -0.12, "r²SCAN+rVV10": -0.13, "optB88-vdW": -0.15, "RPBE": 0.05}}, "rise_from_the_clean_face_eV": {"rev-vdW-DF2": -0.03, "r²SCAN+rVV10": -0.02, "optB88-vdW": -0.04, "RPBE": 0.02, "range": "0.06 eV, of values near zero (0.02 eV without RPBE)", "signs": "too near zero to tell"}, "in_rev-vdW-DF2": {"bonded": "it lies clear of the slab", "bonded_on_the_clean_face": "no bond to the slab", "bonds_to_the_slab_Å": "none, and the nearest contact is 4.15 Å", "own_bonds_Å": {"C1–H2": 1.1, "C1–H3": 1.1, "C1–H4": 1.1, "C1–H5": 1.1}, "bader_charge_e": -0.01, "bader_charges_e": {"C1": -0.01, "H2": -0.0, "H3": 0.01, "H4": 0.0, "H5": -0.0}, "work_function_eV": {"the_layer_alone": 4.26, "with_it": 4.2}, "wavenumbers_cm-1": "14i 38 52 72 84 97 1286 1290 1291 1507 1507 2946 3047 3052 3059", "to_the_nearest_spectators_Å": ["H5–H(l) 2.42", "H5–H(l) 2.59", "H4–H(l) 2.61"], "structure_Å": "C1 0.00 0.00 4.66; H2 1.01 0.32 4.37; H3 0.02 -0.35 5.70; H4 -0.69 0.84 4.57; H5 -0.33 -0.82 4.01; H(l) 0.47 -2.45 2.41; H(l) -2.13 -1.45 2.26; H(l) -1.98 0.70 2.30"}, "run_times": ["a search for a fragment's layers with the learned potential PET-MAD (116 atoms): 4,839 s on 16 vCPUs (AMD EPYC).", "anneals by molecular dynamics, and relaxations with a learned potential, and not DFT (92 atoms): 87 s on one shared H100.", "relaxations with a learned potential, and not DFT, 2 runs (92 to 97 atoms): 1 to 2 s each on one shared H100.", "rev-vdW-DF2 relaxation of a slab in our DFT code, 9 runs (92 to 97 atoms): 52 to 371 s each on 16 vCPUs (AMD EPYC, Intel Xeon).", "rev-vdW-DF2 single point on a slab in our DFT code, with a search for lower electronic states, 4 runs (92 to 97 atoms): 60 to 894 s each on 16 vCPUs (AMD EPYC, Intel Xeon).", "a search for a fragment's poses with the learned potential PET-MAD (69 atoms): 171 s on 16 vCPUs (Intel Xeon).", "a search for a fragment's poses among spectators with the learned potential PET-MAD (97 atoms): 418 s on 16 vCPUs (AMD EPYC).", "r²SCAN+rVV10 single point on a slab in our DFT code, with a search for lower electronic states, 2 runs (92 to 97 atoms): 105 to 280 s each on 16 vCPUs (AMD EPYC, Intel Xeon).", "optB88-vdW single point on a slab in our DFT code, with a search for lower electronic states, 2 runs (92 to 97 atoms): 29 to 49 s each on 16 vCPUs (AMD EPYC, Intel Xeon).", "RPBE single point on a slab in our DFT code, with a search for lower electronic states, 2 runs (92 to 97 atoms): 23 to 77 s each on 16 vCPUs (AMD EPYC, Intel Xeon).", "rev-vdW-DF2 force constants of an adsorbate by finite differences in our DFT code (97 atoms): 432 s on 16 vCPUs (Intel Xeon)."]}